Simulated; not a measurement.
{"formula": "SiC", "space_group": "F-43m", "property": "point defect", "of": {"defect": "Y on Si's site"}, "method": {"name": "r²SCAN supercell at one k-point, searched from several starting structures in PBEsol, corrected for its size, and set against HSE06's band edges, with the energies of the states that are stable or nearly so from a larger supercell of 144 atoms", "program": "VASP 6.6.1, with our DFT code for the band edges and the permittivity, and pydefect 0.10.1 for the correction", "known_error": "This sort of defect wasn't checked systematically, but donors' levels deeper than 0.1 eV were 0.4 eV from measured ones on average, and anion vacancies' 0.6 eV; formation energies were 0.5 eV off for Schottky and Frenkel pairs, nearly all in halides, and a like calculation of neutral oxygen vacancies was 0.8 eV off; those tests had no larger supercell."}, "notes": ["Charges from +1 to −1 were calculated, in a supercell of 72 atoms whose images lie 9.7 Å apart. There, at one mean-value k-point, away from Γ, VASP relaxed ten defect structures with PBEsol, and then, with r²SCAN, the best at each charge that the defect held. A relaxation stops, often at its first step in the second functional, once it is predicted to gain under 4 meV more in the first or 8 meV in the second, and that gain is counted. One that runs out of steps may have up to 50 meV left. The size correction (after Kumagai and Oba) uses a static permittivity of 9.8.", "The remaining notes are on the crystal's structure and ground state.", "The gap in r²SCAN is typically 20 to 30% too narrow, by our tests."], "caution": "Some of these results are doubtful; see the notes after them.", "structure": {"cell": {"a": 4.356}, "sites": [["Si", "4a", 0, 0, 0], ["C", "4c", 0.25, 0.25, 0.25]], "relaxed_in": "r²SCAN", "starting_structure": "a measured one from the Crystallography Open Database"}, "values": {"host_band_gap_eV": 2.23, "stable_charges": [1, 0, -1], "further_charges_may_be_stable": true, "transition_levels": [{"charges": "+1/0", "above_valence_band_eV": null, "below_conduction_band_eV": null}, {"charges": "0/-1", "above_valence_band_eV": 1.14, "below_conduction_band_eV": 1.09}], "formation_energy_with_fermi_level_at_valence_band_top_eV": {"+1": null, "0": 5.06, "-1": 6.2}, "formation_energy_with_fermi_level_in_mid_gap_eV": 5.06, "growth_for_these_energies": {"favours_the_defect": "most", "chemical_potentials_from_elements_at_0_K_eV": {"Y": -1.22, "Si": -0.59}, "in_equilibrium_with": ["solid Y₄C₇ from the Materials Project", "solid Y₃Si₂C₂ from our own calculations"]}, "unpaired_electrons": {"+1": 2, "0": 1, "-1": 0}, "capture_of_a_carrier": {"charge_before": -1, "captures": "hole", "zero_phonon_line_eV": 1.14, "relaxation_energy_eV": 0.37, "mean_phonon_energy_meV": 39, "huang_rhys_factor": 9.4, "classical_barrier_to_nonradiative_capture_eV": 0.41, "emission_peak_if_radiative_eV": 0.77, "emission_width_at_300_K_eV": 0.35}}, "ground_state": {"method": "r²SCAN", "program": "our DFT code", "energy_above_hull_meV_per_atom": 0, "magnetic_order": "none"}, "notes_on_the_results": {"notes": ["Aligned by the mean electrostatic potential, HSE06's valence-band top lies 0.50 eV below r²SCAN's, and its conduction-band bottom 0.01 eV above r²SCAN's, whose gap is 1.72 eV with the supercell's settings. Unless it is said below, a deep level stays put while those edges move, so its depth changes by that edge's shift.", "With r²SCAN, VASP also relaxed the states that are stable or nearly so in a larger supercell, of 144 atoms whose images lie 12.7 Å apart, and corrected them likewise. That changed their energies by −0.06 eV at +1, +0.04 eV at 0, +0.06 eV at 0 with the hole trapped and +0.01 eV at −1. The results include those changes, while the structures, the relaxation that follows a capture and any other state's energy are the first cell's. Counting from the valence-band top, the first cell alone gave (+1/0) at 0.49 eV; (0/−1) at 1.18 eV. Not all of that is settled. A still larger cell might move (+1/0) by up to as much again, either way.", "It isn't clear whether one of its orbitals shifts with a band edge from r²SCAN to HSE06, which leaves its donor level (between 1.64 and 2.14 eV below the conduction-band bottom) unsettled.", "At a charge of −1, it has 4 C at 2.21 Å, where Si had 4 C at 1.89 Å. At a charge of 0, with one unpaired electron and 70% of the atoms' spin on one C and one Y, it has 4 C at 2.19 to 2.25 Å, where Si had 4 C at 1.89 Å. At a charge of +1, with two unpaired electrons and 69% of the atoms' spin on one Y and three C, it has 4 C at 2.22 to 2.25 Å, where Si had 4 C at 1.89 Å.", "At a charge of −1 the defect can capture a hole from the valence-band top, which frees 1.14 eV. The atoms then move, by 1.6 amu^½ Å in mass-weighted distance, and give 0.37 eV to phonons, so the emission peaks at 0.77 eV. Of that relaxation, 0.10 eV is the correction for the cell's size, mostly for the ions' polarisation beyond it. The motion and its forces are only those within the cell. By the forces that set off that motion, the phonons' mean energy is 39 meV, and so the Huang–Rhys factor is 9.4. That makes the band 0.28 eV wide at half its height in the cold, and 0.35 eV at 300 K. The two states' parabolas cross 0.41 eV up, which is the classical barrier to capture without light. Any error in HSE06's gap passes into these energies. Stiff modes rule the phonons' mean energy, so the Huang–Rhys factor is a lower bound. In our tests in GaN, this method's emission peaks were 0.15 to 0.9 eV too low.", "These numbers aren't settled, and are only for information. With the Fermi level at the valence-band top, the formation energy came out at 4.47 eV at a charge of +1. Counted from the valence-band top, the runs put the level (+1/0) at 0.59 eV.", "The supercell's shape and volume were held, and the strain around this Y reaches its images, so the formation energies may be too high or too low.", "Each charge's spin was chosen at a k-point that splits degenerate levels, and in PBEsol unless another came close there, so a higher one may be the true one. Only the nearest neighbours are listed, so longer bonds may be left out. Where Y has a partly filled d shell, its levels are less sure, since r²SCAN misplaces such a shell.", "The functionals r²SCAN, HSE06 and DD-RSH-CAM agree that this defect can turn positive (a donor level) or negative (an acceptor level), and that it is stable at a charge of +1, 0 and −1. A level counts here however deep it is, and needn't dope the crystal. Further charges may be stable in r²SCAN. Of the levels that can be compared, (0/−1) differs most: r²SCAN, HSE06 and DD-RSH-CAM put it 51%, 43% and 47% of the way up their gaps, and differ by 8% of the gap. Levels that aren't settled in r²SCAN are left out of this comparison, and the functionals may differ more on those. These results aren't independent: each hybrid starts from r²SCAN's structures and spins and tries no other charge, and r²SCAN takes HSE06's band edges.", "Across a series of dopants on Si's site in this crystal, r²SCAN, HSE06 and DD-RSH-CAM mostly agree on the trend of the levels that all three give as values. Among 16 dopants, 63 pairs of those levels have the same charges and lie at least 5% of the gap apart in some functional, and all three put 58 of these pairs in the same order. That leaves out any level that one of them doesn't settle, on which they may agree less. On whether a dopant can turn positive, negative, both or neither anywhere in the gap, they agree for 14 of the 20 whose stable charges all three give."]}, "run_times": {"this_property": ["Our DFT code, r²SCAN single point (2 atoms, 432 k-points): 3 s on 4 vCPUs (AMD EPYC).", "Our DFT code, HSE06 single point with band energies (2 atoms, 432 k-points, bands at 1 k-point): 4 s on 16 vCPUs (AMD EPYC).", "Our DFT code, r²SCAN single point with band energies (2 atoms, 10×10×10 k-mesh, bands at 4 k-points): 3 s on 4 vCPUs (AMD EPYC).", "Our DFT code, r²SCAN DFPT Γ-point phonons, permittivity and Born charges with their ground state (2 atoms, 432 k-points, further k-points of its own for the field's response): 5 s on 4 vCPUs (AMD EPYC).", "pydefect, finite-size charge corrections, 18 runs: 2 to 4 s each on 4 vCPUs (AMD EPYC), summing to 47 s.", "Its runs, timed or not, include those on the perfect crystal, and any on an element, but not those behind its hull of competing phases."]}}